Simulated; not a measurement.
{"material": "amorphous Ba₀.₈La₀.₂O₁.₁ on GaN", "family": "amorphous insulators on GaN and silicon carbide", "design": {"channel": "GaN", "host": "Ba", "guest": "La", "share": 0.2, "nitrogen": 0}, "what": "one periodic stack of partly crystallised Ba₀.₈La₀.₂O₁.₁ and GaN(0001), with two interfaces", "formula": "Ba32Ga120La8H18N120O53", "method": "Quenched from the melt with the learned potential PET-MAD, and partly relaxed in r²SCAN with the channel's inner planes held. The barriers use this stack's line-up, HSE06 edges for the channel, and dielectric-dependent PBE0 edges for the vibrating glass. The channel is two mirrored halves, whose backs are capped with hydrogen and face each other across a gap.", "check_against_measurements": {"summary": "Barriers for holes were compared with 18 photoemission values from three groups, mostly of simple oxides on GaN. A change of insulator within one group's values was 0.63 eV off, against 1.03 eV for predicting no change, but among the metal oxides alone it was hardly better than predicting no change. Barriers for electrons failed the same check (1.6 eV off, no better than no change), and oxynitrides, the interface's own dipole and the other properties are unchecked.", "properties": {"barrier for holes": {"bar": "missed, with an error in a change of 0.63 eV, where 0.5 was allowed and predicting no change gives 1.03", "least_change_taken_as_resolved": "0.65 eV"}}, "failed": {"barrier for electrons": "an error in a change of 1.63 eV, against a bar of 0.50 and 1.60 for predicting no change"}}, "known_limit": "Against 12 measured cases on GaN and SiC, ten of this method's conduction edges were within about 0.8 eV, as often high as low. MgO's was about 3 eV too low, and that of an oxide of Al and Ti 1.5 eV too high. So a change in the barrier for electrons between insulators was no better than predicting none.", "caveats": ["By our own rule, a cell is partly crystallised if its cations' strongest Bragg peak is over half a perfect crystal's. Glassy ones have 0.15 to 0.4 of it, and some lie between.", "The hybrid's gaps of these glasses can miss those of real films by about 2 eV either way. Silica's is 9.9 eV against a measured 8.9 (Afanas'ev and Stesmans, 2000), and MgO's barriers on GaN are 2.3 eV for holes and 0.1 for electrons, against a measured 1.2 and 2.8 (Supardan and colleagues, 2019)."], "quench_ps": 13.8, "partly_crystallised": true, "strongest_bragg_peak_of_the_cations": 0.672, "barriers_ev": {"electrons": 1.126, "holes": -0.074}, "r2scan_gap_at_one_k_point_ev": 1.516, "largest_force_left_ev_angstrom": 0.061, "structure_from_learned_potential": {"lattice_angstrom": [[9.567, 5.524, 0.0], [-9.567, 5.524, 0.0], [0.0, 0.0, 50.506]], "sites_fractional": [["Ga", 0.9897, 0.4928, 0.5582], ["Ga", 0.1662, 0.8334, 0.5465], ["Ga", 0.0182, 0.004, 0.5535], ["Ga", 0.1649, 0.3388, 0.5453], ["Ga", 0.3313, 0.6719, 0.5574], ["Ga", 0.3108, 0.1516, 0.5531], ["Ga", 0.4805, 0.4811, 0.5567], ["Ga", 0.6645, 0.8248, 0.559], ["Ga", 0.5032, 0.0028, 0.5591], ["Ga", 0.6605, 0.3327, 0.5569], ["Ga", 0.8354, 0.6677, 0.5568], ["Ga", 0.8416, 0.1604, 0.5581], ["N", 0.1595, 0.6613, 0.5431], ["N", 0.3364, 0.9987, 0.5419], ["N", 0.1639, 0.1741, 0.5386], ["N", 0.3318, 0.5074, 0.5419], ["N", 0.5021, 0.8354, 0.5446], ["N", 0.4865, 0.3187, 0.5429], ["N", 0.6575, 0.6537, 0.5451], ["N", 0.838, 0.9911, 0.5446], ["N", 0.6728, 0.1669, 0.5452], ["N", 0.8295, 0.4987, 0.5434], ["N", 0.9984, 0.8314, 0.5406], ["N", 0.9948, 0.3328, 0.5423], ["Ga", 0.1657, 0.6628, 0.5037], ["Ga", 0.3371, 0.002, 0.503], ["Ga", 0.1665, 0.1659, 0.501], ["Ga", 0.3369, 0.504, 0.503], ["Ga", 0.5012, 0.8345, 0.5055], ["Ga", 0.4996, 0.3324, 0.5044], ["Ga", 0.6656, 0.6654, 0.5055], ["Ga", 0.8328, 0.9985, 0.5052], ["Ga", 0.6675, 0.1668, 0.5057], ["Ga", 0.8327, 0.5, 0.5049], ["Ga", 0.9971, 0.8322, 0.5023], ["Ga", 0.9955, 0.3329, 0.5033], ["N", 0.0, 0.5, 0.4914], ["N", 0.1667, 0.8333, 0.4914], ["N", 0.0, 0.0, 0.4914], ["N", 0.1667, 0.3333, 0.4914], ["N", 0.3333, 0.6667, 0.4914], ["N", 0.3333, 0.1667, 0.4914], ["N", 0.5, 0.5, 0.4914], ["N", 0.6667, 0.8333, 0.4914], ["N", 0.5, 0.0, 0.4914], ["N", 0.6667, 0.3333, 0.4914], ["N", 0.8333, 0.6667, 0.4914], ["N", 0.8333, 0.1667, 0.4914], ["Ga", 0.0, 0.5, 0.4527], ["Ga", 0.1667, 0.8333, 0.4527], ["Ga", 0.0, 0.0, 0.4527], ["Ga", 0.1667, 0.3333, 0.4527], ["Ga", 0.3333, 0.6667, 0.4527], ["Ga", 0.3333, 0.1667, 0.4527], ["Ga", 0.5, 0.5, 0.4527], ["Ga", 0.6667, 0.8333, 0.4527], ["Ga", 0.5, 0.0, 0.4527], ["Ga", 0.6667, 0.3333, 0.4527], ["Ga", 0.8333, 0.6667, 0.4527], ["Ga", 0.8333, 0.1667, 0.4527], ["N", 0.1667, 0.6667, 0.44], ["N", 0.3333, 1.0, 0.44], ["N", 0.1667, 0.1667, 0.44], ["N", 0.3333, 0.5, 0.44], ["N", 0.5, 0.8333, 0.44], ["N", 0.5, 0.3333, 0.44], ["N", 0.6667, 0.6667, 0.44], ["N", 0.8333, 1.0, 0.44], ["N", 0.6667, 0.1667, 0.44], ["N", 0.8333, 0.5, 0.44], ["N", 0.0, 0.8333, 0.44], ["N", 1.0, 0.3333, 0.44], ["Ga", 0.1667, 0.6667, 0.4013], ["Ga", 0.3333, 1.0, 0.4013], ["Ga", 0.1667, 0.1667, 0.4013], ["Ga", 0.3333, 0.5, 0.4013], ["Ga", 0.5, 0.8333, 0.4013], ["Ga", 0.5, 0.3333, 0.4013], ["Ga", 0.6667, 0.6667, 0.4013], ["Ga", 0.8333, 1.0, 0.4013], ["Ga", 0.6667, 0.1667, 0.4013], ["Ga", 0.8333, 0.5, 0.4013], ["Ga", 0.0, 0.8333, 0.4013], ["Ga", 1.0, 0.3333, 0.4013], ["N", 0.0, 0.5, 0.3886], ["N", 0.1667, 0.8333, 0.3886], ["N", 0.0, 0.0, 0.3886], ["N", 0.1667, 0.3333, 0.3886], ["N", 0.3333, 0.6667, 0.3886], ["N", 0.3333, 0.1667, 0.3886], ["N", 0.5, 0.5, 0.3886], ["N", 0.6667, 0.8333, 0.3886], ["N", 0.5, 0.0, 0.3886], ["N", 0.6667, 0.3333, 0.3886], ["N", 0.8333, 0.6667, 0.3886], ["N", 0.8333, 0.1667, 0.3886], ["Ga", 0.0, 0.5, 0.3498], ["Ga", 0.1667, 0.8333, 0.3498], ["Ga", 0.0, 0.0, 0.3498], ["Ga", 0.1667, 0.3333, 0.3498], ["Ga", 0.3333, 0.6667, 0.3498], ["Ga", 0.3333, 0.1667, 0.3498], ["Ga", 0.5, 0.5, 0.3498], ["Ga", 0.6667, 0.8333, 0.3498], ["Ga", 0.5, 0.0, 0.3498], ["Ga", 0.6667, 0.3333, 0.3498], ["Ga", 0.8333, 0.6667, 0.3498], ["Ga", 0.8333, 0.1667, 0.3498], ["N", 0.1667, 0.6667, 0.3372], ["N", 0.3333, 1.0, 0.3372], ["N", 0.1667, 0.1667, 0.3372], ["N", 0.3333, 0.5, 0.3372], ["N", 0.5, 0.8333, 0.3372], ["N", 0.5, 0.3333, 0.3372], ["N", 0.6667, 0.6667, 0.3372], ["N", 0.8333, 1.0, 0.3372], ["N", 0.6667, 0.1667, 0.3372], ["N", 0.8333, 0.5, 0.3372], ["N", 0.0, 0.8333, 0.3372], ["N", 1.0, 0.3333, 0.3372], ["H", 0.3333, 1.0, 0.317], ["H", 0.1667, 0.1667, 0.317], ["H", 0.3333, 0.5, 0.317], ["H", 0.5, 0.8333, 0.317], ["H", 0.6667, 0.6667, 0.317], ["H", 0.6667, 0.1667, 0.317], ["H", 0.8333, 0.5, 0.317], ["H", 0.0, 0.8333, 0.317], ["H", 1.0, 0.3333, 0.317], ["Ga", 0.9974, 0.4994, 0.9987], ["Ga", 0.1683, 0.8343, 0.0093], ["Ga", 0.0224, 0.0064, 0.0016], ["Ga", 0.1669, 0.3407, 0.0092], ["Ga", 0.3369, 0.6765, 0.9972], ["Ga", 0.3126, 0.1526, 0.0012], ["Ga", 0.4901, 0.487, 0.9976], ["Ga", 0.6692, 0.8279, 0.9961], ["Ga", 0.5034, 0.007, 0.9971], ["Ga", 0.6675, 0.3363, 0.9982], ["Ga", 0.8404, 0.6718, 0.9985], ["Ga", 0.8397, 0.163, 0.9973], ["N", 0.1667, 0.6651, 0.0127], ["N", 0.3363, 0.0008, 0.0139], ["N", 0.1676, 0.1768, 0.0167], ["N", 0.3357, 0.5085, 0.0122], ["N", 0.5063, 0.8392, 0.0106], ["N", 0.4906, 0.3208, 0.0113], ["N", 0.6624, 0.6578, 0.0104], ["N", 0.8422, 0.9956, 0.0103], ["N", 0.6738, 0.1694, 0.0108], ["N", 0.834, 0.5028, 0.0123], ["N", 0.0019, 0.8347, 0.015], ["N", 0.9967, 0.3341, 0.0131], ["Ga", 0.1667, 0.6635, 0.052], ["Ga", 0.337, 0.0025, 0.0527], ["Ga", 0.1668, 0.1662, 0.0542], ["Ga", 0.3374, 0.5042, 0.0519], ["Ga", 0.5019, 0.835, 0.0499], ["Ga", 0.4998, 0.3324, 0.0505], ["Ga", 0.6662, 0.6659, 0.0499], ["Ga", 0.8334, 0.9991, 0.0501], ["Ga", 0.6677, 0.1674, 0.05], ["Ga", 0.8329, 0.5005, 0.0508], ["Ga", 0.9974, 0.8326, 0.0532], ["Ga", 0.9962, 0.3327, 0.0522], ["N", 0.0, 0.5, 0.0641], ["N", 0.1667, 0.8333, 0.0641], ["N", 0.0, 0.0, 0.0641], ["N", 0.1667, 0.3333, 0.0641], ["N", 0.3333, 0.6667, 0.0641], ["N", 0.3333, 0.1667, 0.0641], ["N", 0.5, 0.5, 0.0641], ["N", 0.6667, 0.8333, 0.0641], ["N", 0.5, 0.0, 0.0641], ["N", 0.6667, 0.3333, 0.0641], ["N", 0.8333, 0.6667, 0.0641], ["N", 0.8333, 0.1667, 0.0641], ["Ga", 0.0, 0.5, 0.1028], ["Ga", 0.1667, 0.8333, 0.1028], ["Ga", 0.0, 0.0, 0.1028], ["Ga", 0.1667, 0.3333, 0.1028], ["Ga", 0.3333, 0.6667, 0.1028], ["Ga", 0.3333, 0.1667, 0.1028], ["Ga", 0.5, 0.5, 0.1028], ["Ga", 0.6667, 0.8333, 0.1028], ["Ga", 0.5, 0.0, 0.1028], ["Ga", 0.6667, 0.3333, 0.1028], ["Ga", 0.8333, 0.6667, 0.1028], ["Ga", 0.8333, 0.1667, 0.1028], ["N", 0.1667, 0.6667, 0.1155], ["N", 0.3333, 1.0, 0.1155], ["N", 0.1667, 0.1667, 0.1155], ["N", 0.3333, 0.5, 0.1155], ["N", 0.5, 0.8333, 0.1155], ["N", 0.5, 0.3333, 0.1155], ["N", 0.6667, 0.6667, 0.1155], ["N", 0.8333, 1.0, 0.1155], ["N", 0.6667, 0.1667, 0.1155], ["N", 0.8333, 0.5, 0.1155], ["N", 0.0, 0.8333, 0.1155], ["N", 1.0, 0.3333, 0.1155], ["Ga", 0.1667, 0.6667, 0.1543], ["Ga", 0.3333, 1.0, 0.1543], ["Ga", 0.1667, 0.1667, 0.1543], ["Ga", 0.3333, 0.5, 0.1543], ["Ga", 0.5, 0.8333, 0.1543], ["Ga", 0.5, 0.3333, 0.1543], ["Ga", 0.6667, 0.6667, 0.1543], ["Ga", 0.8333, 1.0, 0.1543], ["Ga", 0.6667, 0.1667, 0.1543], ["Ga", 0.8333, 0.5, 0.1543], ["Ga", 0.0, 0.8333, 0.1543], ["Ga", 1.0, 0.3333, 0.1543], ["N", 0.0, 0.5, 0.1669], ["N", 0.1667, 0.8333, 0.1669], ["N", 0.0, 0.0, 0.1669], ["N", 0.1667, 0.3333, 0.1669], ["N", 0.3333, 0.6667, 0.1669], ["N", 0.3333, 0.1667, 0.1669], ["N", 0.5, 0.5, 0.1669], ["N", 0.6667, 0.8333, 0.1669], ["N", 0.5, 0.0, 0.1669], ["N", 0.6667, 0.3333, 0.1669], ["N", 0.8333, 0.6667, 0.1669], ["N", 0.8333, 0.1667, 0.1669], ["Ga", 0.0, 0.5, 0.2057], ["Ga", 0.1667, 0.8333, 0.2057], ["Ga", 0.0, 0.0, 0.2057], ["Ga", 0.1667, 0.3333, 0.2057], ["Ga", 0.3333, 0.6667, 0.2057], ["Ga", 0.3333, 0.1667, 0.2057], ["Ga", 0.5, 0.5, 0.2057], ["Ga", 0.6667, 0.8333, 0.2057], ["Ga", 0.5, 0.0, 0.2057], ["Ga", 0.6667, 0.3333, 0.2057], ["Ga", 0.8333, 0.6667, 0.2057], ["Ga", 0.8333, 0.1667, 0.2057], ["N", 0.1667, 0.6667, 0.2184], ["N", 0.3333, 1.0, 0.2184], ["N", 0.1667, 0.1667, 0.2184], ["N", 0.3333, 0.5, 0.2184], ["N", 0.5, 0.8333, 0.2184], ["N", 0.5, 0.3333, 0.2184], ["N", 0.6667, 0.6667, 0.2184], ["N", 0.8333, 1.0, 0.2184], ["N", 0.6667, 0.1667, 0.2184], ["N", 0.8333, 0.5, 0.2184], ["N", 0.0, 0.8333, 0.2184], ["N", 1.0, 0.3333, 0.2184], ["H", 0.3333, 1.0, 0.2386], ["H", 0.1667, 0.1667, 0.2386], ["H", 0.3333, 0.5, 0.2386], ["H", 0.5, 0.8333, 0.2386], ["H", 0.6667, 0.6667, 0.2386], ["H", 0.6667, 0.1667, 0.2386], ["H", 0.8333, 0.5, 0.2386], ["H", 0.0, 0.8333, 0.2386], ["H", 1.0, 0.3333, 0.2386], ["Ba", 0.6421, 0.5627, 0.6137], ["La", 0.0082, 0.4194, 0.8162], ["O", 0.4801, 0.0308, 0.9621], ["O", 0.0588, 0.6414, 0.837], ["O", 0.6763, 0.3662, 0.9623], ["Ba", 0.3923, 0.1826, 0.6159], ["O", 0.1037, 0.9589, 0.7841], ["O", 0.9857, 0.2365, 0.7836], ["Ba", 0.759, 0.8264, 0.8698], ["Ba", 0.2133, 0.685, 0.6848], ["O", 0.1642, 0.0444, 0.5809], ["Ba", 0.6672, 0.0425, 0.7725], ["Ba", 0.138, 0.3321, 0.7404], ["O", 0.6444, 0.5511, 0.7771], ["O", 0.3023, 0.6672, 0.5927], ["O", 0.3191, 0.6834, 0.9615], ["Ba", 0.4924, 0.8263, 0.6248], ["La", 0.1091, 0.987, 0.6799], ["Ba", 0.6102, 0.3447, 0.8067], ["La", 0.0099, 0.072, 0.8087], ["Ba", 0.2316, 0.6392, 0.8752], ["Ba", 0.7507, 0.2435, 0.6189], ["O", 0.8917, 0.7239, 0.964], ["O", 0.2152, 0.1879, 0.9022], ["Ba", 0.2424, 0.4556, 0.9388], ["Ba", 0.8842, 0.6866, 0.809], ["O", 0.8754, 0.1694, 0.9616], ["O", 0.8637, 0.4623, 0.7895], ["O", 0.5622, 0.3584, 0.6553], ["O", 0.2197, 0.1757, 0.6513], ["Ba", 0.5157, 0.8683, 0.9311], ["O", 0.2788, 0.873, 0.9007], ["O", 0.4402, 0.4389, 0.9627], ["O", 0.6769, 0.8183, 0.9599], ["Ba", 0.3038, 0.1079, 0.7455], ["Ba", 0.7208, 0.9437, 0.6941], ["Ba", 0.3512, 0.7416, 0.7497], ["Ba", 0.0992, 0.7245, 0.611], ["O", 0.8252, 0.2915, 0.8443], ["O", 0.3917, 0.3347, 0.7161], ["Ba", 0.6704, 0.5898, 0.9381], ["O", 0.1062, 0.5322, 0.7242], ["O", 0.2822, 0.5395, 0.6532], ["O", 0.9217, 0.7929, 0.8996], ["Ba", 0.9961, 0.2292, 0.8787], ["O", 0.8905, 0.1614, 0.5929], ["O", 0.4439, 0.831, 0.794], ["O", 0.6582, 0.3242, 0.9045], ["O", 0.3691, 0.1105, 0.8507], ["Ba", 0.9209, 0.9647, 0.6152], ["La", 0.5588, 0.564, 0.7355], ["O", 0.166, 0.0517, 0.9734], ["O", 0.8743, 0.8932, 0.6624], ["Ba", 0.5307, 0.6624, 0.8037], ["O", 0.794, 0.8912, 0.7998], ["O", 0.6872, 0.1757, 0.7182], ["O", 0.4101, 0.423, 0.5905], ["O", 0.3604, 0.5343, 0.7598], ["O", 0.0057, 0.494, 0.9629], ["Ba", 0.1147, 0.7413, 0.9424], ["Ba", 0.8542, 0.5336, 0.8757], ["O", 0.3132, 0.9778, 0.7016], ["O", 0.037, 0.0453, 0.7182], ["La", 0.829, 0.3227, 0.9371], ["Ba", 0.7971, 0.6312, 0.6759], ["La", 0.3859, 0.4098, 0.6733], ["O", 0.1839, 0.4071, 0.8451], ["O", 0.0177, 0.4572, 0.905], ["Ba", 0.8836, 0.8537, 0.7501], ["Ba", 0.3012, 0.9367, 0.8119], ["O", 0.9861, 0.4768, 0.5942], ["La", 0.1709, 0.9886, 0.88], ["O", 0.0693, 0.7601, 0.6588], ["O", 0.8804, 0.7149, 0.5917], ["La", 0.5351, 0.1553, 0.6879], ["Ba", 0.8526, 0.438, 0.7401], ["O", 0.7491, 0.0258, 0.8972], ["O", 0.806, 0.6292, 0.7231], ["Ba", 0.183, 0.4159, 0.6116], ["O", 0.4173, 0.5898, 0.8999], ["O", 0.4798, 0.1245, 0.7796], ["Ba", 0.3969, 0.395, 0.869], ["O", 0.5656, 0.6228, 0.687], ["O", 0.6444, 0.3544, 0.5922], ["Ba", 0.9212, 0.9774, 0.9397], ["O", 0.6209, 0.8214, 0.7392], ["Ba", 0.4278, 0.2033, 0.9389], ["O", 0.6682, 0.5692, 0.8442], ["O", 0.4891, 0.0189, 0.5948], ["O", 0.0014, 0.012, 0.8524], ["O", 0.6655, 0.8122, 0.5952], ["Ba", 0.6042, 0.1322, 0.872], ["O", 0.601, 0.0447, 0.6585]]}, "structure_after_r2scan": {"lattice_angstrom": [[9.567, 5.524, 0.0], [-9.567, 5.524, 0.0], [0.0, 0.0, 50.506]], "sites_fractional": [["Ga", 0.9919, 0.495, 0.5588], ["Ga", 0.1674, 0.8347, 0.5472], ["Ga", 0.0196, 0.0052, 0.554], ["Ga", 0.1664, 0.3394, 0.5469], ["Ga", 0.3336, 0.674, 0.5576], ["Ga", 0.3128, 0.1525, 0.554], ["Ga", 0.4817, 0.4832, 0.557], ["Ga", 0.6663, 0.8272, 0.5594], ["Ga", 0.5038, 0.0046, 0.5594], ["Ga", 0.6618, 0.3345, 0.5573], ["Ga", 0.8383, 0.6702, 0.557], ["Ga", 0.8428, 0.1617, 0.5581], ["N", 0.1612, 0.6631, 0.5432], ["N", 0.3371, 0.9999, 0.5419], ["N", 0.1658, 0.1751, 0.539], ["N", 0.3325, 0.5081, 0.542], ["N", 0.5043, 0.8377, 0.5446], ["N", 0.4876, 0.3204, 0.5432], ["N", 0.6595, 0.6555, 0.5453], ["N", 0.8397, 0.9928, 0.5446], ["N", 0.6741, 0.1688, 0.5453], ["N", 0.8312, 0.5004, 0.5436], ["N", 0.0003, 0.8336, 0.5407], ["N", 0.9969, 0.3344, 0.5426], ["Ga", 0.1657, 0.6632, 0.5041], ["Ga", 0.3371, 0.002, 0.5033], ["Ga", 0.1666, 0.1664, 0.5015], ["Ga", 0.3363, 0.5037, 0.5034], ["Ga", 0.5016, 0.835, 0.5058], ["Ga", 0.4994, 0.3323, 0.5047], ["Ga", 0.6657, 0.6656, 0.5059], ["Ga", 0.833, 0.9985, 0.5054], ["Ga", 0.6677, 0.1671, 0.506], ["Ga", 0.833, 0.5001, 0.5052], ["Ga", 0.9975, 0.8325, 0.5026], ["Ga", 0.9963, 0.3332, 0.5037], ["N", 0.0, 0.5, 0.4914], ["N", 0.1667, 0.8333, 0.4914], ["N", 0.0, 0.0, 0.4914], ["N", 0.1667, 0.3333, 0.4914], ["N", 0.3333, 0.6667, 0.4914], ["N", 0.3333, 0.1667, 0.4914], ["N", 0.5, 0.5, 0.4914], ["N", 0.6667, 0.8333, 0.4914], ["N", 0.5, 0.0, 0.4914], ["N", 0.6667, 0.3333, 0.4914], ["N", 0.8333, 0.6667, 0.4914], ["N", 0.8333, 0.1667, 0.4914], ["Ga", 0.0, 0.5, 0.4527], ["Ga", 0.1667, 0.8333, 0.4527], ["Ga", 0.0, 0.0, 0.4527], ["Ga", 0.1667, 0.3333, 0.4527], ["Ga", 0.3333, 0.6667, 0.4527], ["Ga", 0.3333, 0.1667, 0.4527], ["Ga", 0.5, 0.5, 0.4527], ["Ga", 0.6667, 0.8333, 0.4527], ["Ga", 0.5, 0.0, 0.4527], ["Ga", 0.6667, 0.3333, 0.4527], ["Ga", 0.8333, 0.6667, 0.4527], ["Ga", 0.8333, 0.1667, 0.4527], ["N", 0.1667, 0.6667, 0.44], ["N", 0.3333, 1.0, 0.44], ["N", 0.1667, 0.1667, 0.44], ["N", 0.3333, 0.5, 0.44], ["N", 0.5, 0.8333, 0.44], ["N", 0.5, 0.3333, 0.44], ["N", 0.6667, 0.6667, 0.44], ["N", 0.8333, 1.0, 0.44], ["N", 0.6667, 0.1667, 0.44], ["N", 0.8333, 0.5, 0.44], ["N", 0.0, 0.8333, 0.44], ["N", 1.0, 0.3333, 0.44], ["Ga", 0.1667, 0.6667, 0.4013], ["Ga", 0.3333, 1.0, 0.4013], ["Ga", 0.1667, 0.1667, 0.4013], ["Ga", 0.3333, 0.5, 0.4013], ["Ga", 0.5, 0.8333, 0.4013], ["Ga", 0.5, 0.3333, 0.4013], ["Ga", 0.6667, 0.6667, 0.4013], ["Ga", 0.8333, 1.0, 0.4013], ["Ga", 0.6667, 0.1667, 0.4013], ["Ga", 0.8333, 0.5, 0.4013], ["Ga", 0.0, 0.8333, 0.4013], ["Ga", 1.0, 0.3333, 0.4013], ["N", 0.0, 0.5, 0.3886], ["N", 0.1667, 0.8333, 0.3886], ["N", 0.0, 0.0, 0.3886], ["N", 0.1667, 0.3333, 0.3886], ["N", 0.3333, 0.6667, 0.3886], ["N", 0.3333, 0.1667, 0.3886], ["N", 0.5, 0.5, 0.3886], ["N", 0.6667, 0.8333, 0.3886], ["N", 0.5, 0.0, 0.3886], ["N", 0.6667, 0.3333, 0.3886], ["N", 0.8333, 0.6667, 0.3886], ["N", 0.8333, 0.1667, 0.3886], ["Ga", 0.0, 0.5, 0.3498], ["Ga", 0.1667, 0.8333, 0.3498], ["Ga", 0.0, 0.0, 0.3498], ["Ga", 0.1667, 0.3333, 0.3498], ["Ga", 0.3333, 0.6667, 0.3498], ["Ga", 0.3333, 0.1667, 0.3498], ["Ga", 0.5, 0.5, 0.3498], ["Ga", 0.6667, 0.8333, 0.3498], ["Ga", 0.5, 0.0, 0.3498], ["Ga", 0.6667, 0.3333, 0.3498], ["Ga", 0.8333, 0.6667, 0.3498], ["Ga", 0.8333, 0.1667, 0.3498], ["N", 0.1667, 0.6667, 0.3372], ["N", 0.3333, 1.0, 0.3372], ["N", 0.1667, 0.1667, 0.3372], ["N", 0.3333, 0.5, 0.3372], ["N", 0.5, 0.8333, 0.3372], ["N", 0.5, 0.3333, 0.3372], ["N", 0.6667, 0.6667, 0.3372], ["N", 0.8333, 1.0, 0.3372], ["N", 0.6667, 0.1667, 0.3372], ["N", 0.8333, 0.5, 0.3372], ["N", 0.0, 0.8333, 0.3372], ["N", 1.0, 0.3333, 0.3372], ["H", 0.3333, 1.0, 0.317], ["H", 0.1667, 0.1667, 0.317], ["H", 0.3333, 0.5, 0.317], ["H", 0.5, 0.8333, 0.317], ["H", 0.6667, 0.6667, 0.317], ["H", 0.6667, 0.1667, 0.317], ["H", 0.8333, 0.5, 0.317], ["H", 0.0, 0.8333, 0.317], ["H", 1.0, 0.3333, 0.317], ["Ga", 0.9968, 0.4997, 0.9989], ["Ga", 0.1679, 0.8371, 0.0071], ["Ga", 0.021, 0.0054, 0.0016], ["Ga", 0.1669, 0.3408, 0.0084], ["Ga", 0.3358, 0.6769, 0.9969], ["Ga", 0.3137, 0.1528, 0.0011], ["Ga", 0.4899, 0.4875, 0.9977], ["Ga", 0.6686, 0.8281, 0.9961], ["Ga", 0.5042, 0.0072, 0.9971], ["Ga", 0.6673, 0.336, 0.9983], ["Ga", 0.8393, 0.6704, 0.9983], ["Ga", 0.8396, 0.1639, 0.9971], ["N", 0.1661, 0.6674, 0.0125], ["N", 0.3368, 0.0009, 0.0139], ["N", 0.1677, 0.177, 0.0164], ["N", 0.3353, 0.5089, 0.0123], ["N", 0.506, 0.839, 0.0107], ["N", 0.4909, 0.3214, 0.0116], ["N", 0.6625, 0.6581, 0.0106], ["N", 0.8417, 0.9963, 0.0104], ["N", 0.6743, 0.1698, 0.0111], ["N", 0.8334, 0.5024, 0.0126], ["N", 0.0007, 0.8339, 0.0149], ["N", 0.997, 0.3341, 0.0132], ["Ga", 0.1667, 0.6648, 0.0514], ["Ga", 0.3364, 0.0016, 0.0523], ["Ga", 0.1669, 0.1666, 0.0539], ["Ga", 0.337, 0.5042, 0.0516], ["Ga", 0.5017, 0.835, 0.0497], ["Ga", 0.4996, 0.3322, 0.0504], ["Ga", 0.6663, 0.6658, 0.0497], ["Ga", 0.8334, 0.9991, 0.0499], ["Ga", 0.6678, 0.1674, 0.0499], ["Ga", 0.8328, 0.5005, 0.0507], ["Ga", 0.9979, 0.8323, 0.0528], ["Ga", 0.9964, 0.3328, 0.0519], ["N", 0.0, 0.5, 0.0641], ["N", 0.1667, 0.8333, 0.0641], ["N", 0.0, 0.0, 0.0641], ["N", 0.1667, 0.3333, 0.0641], ["N", 0.3333, 0.6667, 0.0641], ["N", 0.3333, 0.1667, 0.0641], ["N", 0.5, 0.5, 0.0641], ["N", 0.6667, 0.8333, 0.0641], ["N", 0.5, 0.0, 0.0641], ["N", 0.6667, 0.3333, 0.0641], ["N", 0.8333, 0.6667, 0.0641], ["N", 0.8333, 0.1667, 0.0641], ["Ga", 0.0, 0.5, 0.1028], ["Ga", 0.1667, 0.8333, 0.1028], ["Ga", 0.0, 0.0, 0.1028], ["Ga", 0.1667, 0.3333, 0.1028], ["Ga", 0.3333, 0.6667, 0.1028], ["Ga", 0.3333, 0.1667, 0.1028], ["Ga", 0.5, 0.5, 0.1028], ["Ga", 0.6667, 0.8333, 0.1028], ["Ga", 0.5, 0.0, 0.1028], ["Ga", 0.6667, 0.3333, 0.1028], ["Ga", 0.8333, 0.6667, 0.1028], ["Ga", 0.8333, 0.1667, 0.1028], ["N", 0.1667, 0.6667, 0.1155], ["N", 0.3333, 1.0, 0.1155], ["N", 0.1667, 0.1667, 0.1155], ["N", 0.3333, 0.5, 0.1155], ["N", 0.5, 0.8333, 0.1155], ["N", 0.5, 0.3333, 0.1155], ["N", 0.6667, 0.6667, 0.1155], ["N", 0.8333, 1.0, 0.1155], ["N", 0.6667, 0.1667, 0.1155], ["N", 0.8333, 0.5, 0.1155], ["N", 0.0, 0.8333, 0.1155], ["N", 1.0, 0.3333, 0.1155], ["Ga", 0.1667, 0.6667, 0.1543], ["Ga", 0.3333, 1.0, 0.1543], ["Ga", 0.1667, 0.1667, 0.1543], ["Ga", 0.3333, 0.5, 0.1543], ["Ga", 0.5, 0.8333, 0.1543], ["Ga", 0.5, 0.3333, 0.1543], ["Ga", 0.6667, 0.6667, 0.1543], ["Ga", 0.8333, 1.0, 0.1543], ["Ga", 0.6667, 0.1667, 0.1543], ["Ga", 0.8333, 0.5, 0.1543], ["Ga", 0.0, 0.8333, 0.1543], ["Ga", 1.0, 0.3333, 0.1543], ["N", 0.0, 0.5, 0.1669], ["N", 0.1667, 0.8333, 0.1669], ["N", 0.0, 0.0, 0.1669], ["N", 0.1667, 0.3333, 0.1669], ["N", 0.3333, 0.6667, 0.1669], ["N", 0.3333, 0.1667, 0.1669], ["N", 0.5, 0.5, 0.1669], ["N", 0.6667, 0.8333, 0.1669], ["N", 0.5, 0.0, 0.1669], ["N", 0.6667, 0.3333, 0.1669], ["N", 0.8333, 0.6667, 0.1669], ["N", 0.8333, 0.1667, 0.1669], ["Ga", 0.0, 0.5, 0.2057], ["Ga", 0.1667, 0.8333, 0.2057], ["Ga", 0.0, 0.0, 0.2057], ["Ga", 0.1667, 0.3333, 0.2057], ["Ga", 0.3333, 0.6667, 0.2057], ["Ga", 0.3333, 0.1667, 0.2057], ["Ga", 0.5, 0.5, 0.2057], ["Ga", 0.6667, 0.8333, 0.2057], ["Ga", 0.5, 0.0, 0.2057], ["Ga", 0.6667, 0.3333, 0.2057], ["Ga", 0.8333, 0.6667, 0.2057], ["Ga", 0.8333, 0.1667, 0.2057], ["N", 0.1667, 0.6667, 0.2184], ["N", 0.3333, 1.0, 0.2184], ["N", 0.1667, 0.1667, 0.2184], ["N", 0.3333, 0.5, 0.2184], ["N", 0.5, 0.8333, 0.2184], ["N", 0.5, 0.3333, 0.2184], ["N", 0.6667, 0.6667, 0.2184], ["N", 0.8333, 1.0, 0.2184], ["N", 0.6667, 0.1667, 0.2184], ["N", 0.8333, 0.5, 0.2184], ["N", 0.0, 0.8333, 0.2184], ["N", 1.0, 0.3333, 0.2184], ["H", 0.3333, 1.0, 0.2386], ["H", 0.1667, 0.1667, 0.2386], ["H", 0.3333, 0.5, 0.2386], ["H", 0.5, 0.8333, 0.2386], ["H", 0.6667, 0.6667, 0.2386], ["H", 0.6667, 0.1667, 0.2386], ["H", 0.8333, 0.5, 0.2386], ["H", 0.0, 0.8333, 0.2386], ["H", 1.0, 0.3333, 0.2386], ["Ba", 0.6483, 0.5689, 0.6134], ["La", 0.0059, 0.4341, 0.8166], ["O", 0.4847, 0.0328, 0.9624], ["O", 0.0549, 0.651, 0.8386], ["O", 0.6744, 0.3654, 0.9627], ["Ba", 0.3936, 0.198, 0.6174], ["O", 0.1181, 0.9849, 0.7852], ["O", 0.9902, 0.2544, 0.7846], ["Ba", 0.7665, 0.8436, 0.8681], ["Ba", 0.2335, 0.7442, 0.686], ["O", 0.1676, 0.0458, 0.5817], ["Ba", 0.6897, 0.0758, 0.7778], ["Ba", 0.1575, 0.3789, 0.7418], ["O", 0.6735, 0.5964, 0.7761], ["O", 0.309, 0.6746, 0.5927], ["O", 0.3169, 0.6836, 0.9615], ["Ba", 0.4943, 0.8341, 0.6259], ["La", 0.1227, 0.0403, 0.6802], ["Ba", 0.6328, 0.3831, 0.8055], ["La", 0.0316, 0.1042, 0.8106], ["Ba", 0.2346, 0.6511, 0.8738], ["Ba", 0.7521, 0.2433, 0.6186], ["O", 0.8887, 0.7186, 0.9639], ["O", 0.1963, 0.1896, 0.9057], ["Ba", 0.2404, 0.4527, 0.9379], ["Ba", 0.9112, 0.723, 0.807], ["O", 0.8743, 0.17, 0.9616], ["O", 0.8841, 0.4947, 0.7876], ["O", 0.5742, 0.403, 0.656], ["O", 0.2348, 0.2296, 0.6508], ["Ba", 0.5135, 0.8685, 0.9303], ["O", 0.289, 0.8893, 0.9008], ["O", 0.4387, 0.4377, 0.9631], ["O", 0.6746, 0.8172, 0.9601], ["Ba", 0.3209, 0.1514, 0.7452], ["Ba", 0.7139, 0.9733, 0.6938], ["Ba", 0.3651, 0.7826, 0.7546], ["Ba", 0.1098, 0.7369, 0.6115], ["O", 0.8084, 0.3148, 0.8424], ["O", 0.4017, 0.3909, 0.7166], ["Ba", 0.6657, 0.5898, 0.9375], ["O", 0.1365, 0.5905, 0.7258], ["O", 0.2929, 0.5875, 0.6527], ["O", 0.9255, 0.8078, 0.9003], ["Ba", 0.9961, 0.2389, 0.8803], ["O", 0.8924, 0.163, 0.5928], ["O", 0.467, 0.8688, 0.8003], ["O", 0.6555, 0.3259, 0.9052], ["O", 0.3671, 0.1415, 0.8537], ["Ba", 0.9248, 0.9697, 0.6153], ["La", 0.5759, 0.6147, 0.7366], ["O", 0.1657, 0.0432, 0.9742], ["O", 0.8873, 0.9445, 0.6639], ["Ba", 0.5533, 0.6944, 0.8054], ["O", 0.8151, 0.9249, 0.8031], ["O", 0.7083, 0.2401, 0.7146], ["O", 0.4113, 0.4266, 0.5908], ["O", 0.3811, 0.5766, 0.7629], ["O", 0.0019, 0.4897, 0.9634], ["Ba", 0.1043, 0.7268, 0.9391], ["Ba", 0.8452, 0.5375, 0.8739], ["O", 0.324, 0.0288, 0.7011], ["O", 0.075, 0.1005, 0.7202], ["La", 0.8257, 0.3242, 0.9367], ["Ba", 0.8103, 0.682, 0.6755], ["La", 0.4008, 0.4607, 0.674], ["O", 0.1725, 0.4074, 0.8458], ["O", 0.0162, 0.4792, 0.9054], ["Ba", 0.903, 0.9083, 0.7505], ["Ba", 0.3218, 0.9792, 0.813], ["O", 0.9913, 0.483, 0.5947], ["La", 0.1688, 0.0005, 0.8816], ["O", 0.0833, 0.8092, 0.6574], ["O", 0.8874, 0.7197, 0.5917], ["La", 0.5484, 0.2024, 0.6862], ["Ba", 0.8724, 0.4913, 0.7382], ["O", 0.7455, 0.0344, 0.8964], ["O", 0.8265, 0.6888, 0.7222], ["Ba", 0.1882, 0.4282, 0.6142], ["O", 0.4068, 0.5883, 0.9009], ["O", 0.4916, 0.154, 0.7808], ["Ba", 0.394, 0.3999, 0.8672], ["O", 0.5794, 0.6794, 0.6864], ["O", 0.6456, 0.3568, 0.5925], ["Ba", 0.9235, 0.9761, 0.9394], ["O", 0.6341, 0.8663, 0.7416], ["Ba", 0.4273, 0.2, 0.9384], ["O", 0.6625, 0.5836, 0.8439], ["O", 0.49, 0.0248, 0.5948], ["O", 0.0093, 0.0322, 0.854], ["O", 0.6697, 0.8176, 0.5955], ["Ba", 0.5961, 0.1376, 0.8713], ["O", 0.5948, 0.068, 0.658]]}, "definitions": "The barrier for holes is the channel's valence edge less the insulator's, and that for electrons is the insulator's conduction edge less the channel's. By our own rule, the glass's valence edge passes over one filled level for every 20 anions, which in oxides usually puts it 0.2 to 0.7 eV under the highest, and with nitrogen can put it further. Its conduction edge passes over up to as many empty levels that are spread over fewer than ten atoms.", "run_times": ["r²SCAN and HSE06 on the channel's crystal (4 atoms): 11 s on 16 vCPUs (Intel Xeon).", "melt, quench and vibrations of the glass with PET-MAD, 6 runs (84 atoms): 1,101 to 1,841 s each on 4 vCPUs (AMD EPYC).", "r²SCAN relaxation of the glass in the DFT code, 6 runs (84 atoms): 346 to 811 s each on 16 vCPUs (AMD EPYC, Intel Xeon).", "levels of the glass in the DFT code, once with HSE06 and twice with dielectric-dependent PBE0, 6 runs (84 atoms): 245 to 793 s each on 16 vCPUs (AMD EPYC, Intel Xeon).", "melt and quench of the insulator on the channel with PET-MAD, 10 runs (261 atoms): 665 to 2,372 s each on 16 vCPUs (AMD EPYC, Intel Xeon).", "r²SCAN relaxation of the stack in the DFT code, 10 runs (351 atoms): 612 to 1,919 s each on 16 vCPUs (Intel Xeon)."]}